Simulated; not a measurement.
{"formula": "WMnPt14", "space_group": "P4/mmm", "property": "altermagnetism and spin splitting", "method": {"name": "r²SCAN", "program": "dft", "known_error": "Its classing of a given order agreed with a second analysis for all 137 antiferromagnets in our tests, so it is as sure as the calculated order and structure."}, "notes": ["In the calculated order, spins are opposed in all of the Mn–Mn pairs at 5.55 Å and in none at 7.84 Å. The real crystal's pattern can be another.", "The values leave out spin–orbit coupling.", "The remaining notes are on the crystal's structure and ground state.", "r²SCAN can give a metal moments that are too large, or that the real one lacks, and can choose the wrong order."], "structure": {"cell": {"a": 5.547, "c": 7.902}, "sites": [["W", "1a", 0, 0, 0], ["Mn", "1c", 0.5, 0.5, 0], ["Pt", "1b", 0, 0, 0.5], ["Pt", "1d", 0.5, 0.5, 0.5], ["Pt", "2e", 0, 0.5, 0.5], ["Pt", "2f", 0, 0.5, 0], ["Pt", "8r", 0.2484, 0.2484, 0.2421]], "relaxed_in": "r²SCAN", "starting_structure": "a calculated one from the Alexandria database"}, "values": {"is_altermagnet": false, "largest_spin_moment_within_a_sphere_μB": 4.07}, "ground_state": {"method": "r²SCAN", "program": "dft", "energy_above_hull_meV_per_atom": 22, "magnetic_order": "antiferromagnetic"}, "notes_on_the_results": {"notes": ["It isn't an altermagnet, since a translation takes one spin's atoms to the other's, which makes the two spins' bands the same at every k-point. None of the orders that were searched is one."]}}